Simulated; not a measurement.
{"formula": "SrAg4Ga2", "space_group": "P4_2/mnm", "property": "optical response and colour of a metal", "method": {"name": "r²SCAN", "program": "dft", "known_error": "In our tests on 21 metals, its reflectance near 633 nm missed the measured one by 4 percentage points in the median, but by 19 to 28 in copper, TiN and AuAl₂, and in an earlier test by 38 in VN."}, "notes": ["The spectrum is that of independent particles, without local fields or spin–orbit coupling. The free electrons' damping isn't calculated, but taken as 0.1 eV. The transitions between bands are smeared by 0.1 eV, and their lifetimes, which would smooth peaks and dips, are left out.", "A reflectance is a flat surface's at normal incidence, and the colour is that of its mirror reflection in daylight. They and ε are means over polarisations. The film is free-standing and has that mean ε, and the sunlight is AM1.5G. The sphere is far smaller than the wavelength, and a value for a range is a mean over photon energy.", "r²SCAN puts the filled d bands of Ag too high, so any transitions from them begin too low, in a true metal by some tenths of an eV.", "The lowest plasmon is taken as the first energy at which ε₁ rises through zero with an ε₂ under 2, or under 5 if that zero is sharp. The strongest peak of energy loss can lie far higher. Over 8 eV ε₁ often grazes zero, so the plasmon can be many eV wide, and another zero could have counted. Its energy hasn't been tested against measurement."], "caution": "The crystal's structure or ground state is in some doubt; see the notes after the results.", "structure": {"cell": {"a": 8.258, "c": 4.129}, "sites": [["Sr", "2a", 0, 0, 0], ["Ag", "8i", 0.1626, 0.5831, 0], ["Ga", "4f", 0.2816, 0.2816, 0]], "relaxed_in": "r²SCAN", "starting_structure": "a calculated one from the Alexandria database"}, "values": {"unscreened_plasma_energy_of_free_electrons_eV": 4.96, "least_unscreened_plasma_energy_over_polarisations_eV": 4.81, "polarisation_of_plasmon_and_onset": "none, as they are those of the mean ε", "lowest_plasmon_eV": 8.82, "interband_onset_eV": null, "reflectance_percent": {"450 nm": 62, "550 nm": 65, "633 nm": 66, "650 nm": 66}, "permittivity_at_633_nm": {"ε1": -11, "ε2": 16}, "interband_ε2": {"0.5 eV": 71, "0.75 eV": 55, "1 eV": 37, "1.25 eV": 26, "1.5 eV": 23, "2 eV": 16, "3 eV": 7.7, "5 eV": 4.3}, "plasmonic_quality_−ε1/ε2_at_633_nm": 0.65, "colour_CIELAB": {"L*": 85, "a*": 0, "b*": 2, "C*": 2}, "sunlight_absorbed_by_an_opaque_piece_percent": 31, "daylight_through_a_10_nm_film_percent": 28, "width_of_hyperbolic_range_eV": 0.0, "absorption_of_a_small_sphere_in_water_um2_per_um3": {"400 to 700 nm": 20, "700 to 1350 nm": 4.7}, "mean_interband_ε2_from_800_to_2500_nm": 40}, "ground_state": {"method": "r²SCAN", "program": "dft", "energy_above_hull_meV_per_atom": 43, "magnetic_order": "none"}, "notes_on_the_results": {"notes": ["The free electrons' plasma energy is 4.96 eV (4.8 across c and 5.3 along c). With the transitions between bands, the lowest plasmon lies at 8.82 eV, where the mean ε₁ rises through zero and ε₂, with the free electrons' part, is 1.7.", "The mean ε₂ of the transitions between bands is already over 1 at 0.3 eV, the lowest energy that is looked at, so no onset is given. A clear window, in which it stays under 1 just above the plasmon, is looked for only where the plasmon lies under 5 eV.", "At 633 nm, by axis, ε is −7.4 + 17i across c and −17 + 16i along c. Depending on the polarisation, it reflects 61% across c and 75% along c, a contrast of 14 points.", "The absorption of a small sphere of it in water has no strong, clear peak between 0.5 and 5 eV, but rises to 89 μm² per μm³ by 5 eV. The sphere's plasmon needs ε₁ near −3.5 and a small ε₂.", "The remaining notes are on the crystal's structure and ground state.", "Another structure of this formula, one from Alexandria in space group Cmmm, lies 23 meV per atom below the crystal."]}, "run_times": {"this_property": ["r²SCAN single point with independent-particle optics (14 atoms, 216 k-points, 205 bands, k·p interpolation between the k-points): 3.5 min on 4 vCPUs (Intel Xeon)."]}}